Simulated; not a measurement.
{"material": "amorphous SiO₂/largely crystalline HfO₂ with an oxide layer of 75% Mg and 25% Ge", "family": "dipole layers between amorphous silica and largely crystalline hafnia", "design": {"dopant": "Ge", "codopant": "Mg", "share": 75}, "added_cations_1e14_per_cm2": {"Ge": 1.81, "Mg": 5.44}, "method": "Learned potentials made this structure. NEP89 quenched the two films, and PET-MAD relaxed them, and then, with every mass set to 25 u, melted the middle of the stack at 5000 K, held it at 3200 K for 4.5 ps, cooled it to 1400 K in 9 ps and then to 100 K, and relaxed it. r²SCAN at 500 eV (PAW, Γ point, dipole correction) then relaxed it for up to 12 steps, towards 0.12 eV/Å. Atoms tagged 0 stayed where the potentials put them, and those tagged 2 moved as one body. The undoped stacks' and crystalline oxides' values were calculated beforehand in the DFT code, with the same PAW files. A threshold shift is the vacuum step of a blank, which is the same stack with a layer of HfO₂, less this stack's.", "check_against_measurements": "This method missed its check: for six elements, differences between mean shifts were 0.32 V off, where 0.25 was allowed and predicting no change gives 0.44. That supports a large change's direction, and not its size. The other quantities are unchecked. No measured shift was compared for Ge.", "limits": "There is no silicon channel, gate metal or fixed charge, and the layer was put at the interface by hand. The potentials have no explicit long-range electrostatics. PET-MAD's energies favour large dipoles more than r²SCAN's do, so it probably exaggerates differences between layers. The slab's free faces can set its gap. The melt's height is fixed by an assumed volume for each oxide, which the added thickness mostly repeats.", "note": "This is one small glass. Its step scatters from glass to glass by 0.6 to 1.2 V, depending on the layer, so only the mean of many is a prediction. A state's shares are as the DFT code divides it among the atoms, and another division would give other shares.", "zero_of_the_shifts": "The blank only adds HfO₂ to HfO₂, which should shift nothing, yet its vacuum step lies 0.26 ± 0.05 V from that of the stack with no layer, for an unknown cause. So the zero of these shifts is unsure by about that much, and those from the blank were mostly more negative than the measured ones.", "threshold_shift_of_all_cells_V": {"mean": -0.305, "standard_error": 0.086, "cells": 127, "mean_from_the_stack_with_no_layer": -0.042}, "r2SCAN": {"vacuum_step_hafnia_less_silica_eV": -0.599, "slab_gap_eV": 4.045, "highest_filled_state_shares": {"O": 0.94, "Si": 0.0, "Hf": 0.04, "Mg": 0.01, "Ge": 0.0}, "lowest_empty_state_shares": {"O": 0.6, "Si": 0.07, "Hf": 0.06, "Mg": 0.05, "Ge": 0.22}, "threshold_shift_V": -1.028, "largest_force_left_eV_per_angstrom": 0.078, "dopants": {"Ge": {"effective_coordination_number": 3.97, "oxygen_bond_angstrom": 1.758, "share_of_its_oxygens_on_Si": 0.38, "share_of_its_oxygens_on_Hf": 0.62}, "Mg": {"effective_coordination_number": 4.46, "oxygen_bond_angstrom": 2.041, "share_of_its_oxygens_on_Si": 0.25, "share_of_its_oxygens_on_Hf": 0.83}}, "Si_O_Si_bridges": 44, "oxygens_on_one_Si": 8, "O_O_bonds": 0}, "structure_from_the_learned_potentials": {"cell_angstrom": [10.5, 10.5, 28.0], "elements": "O O O Si O Si Si Si O O O O O O Si O Si Si O O O O O O Si O Si O O Si Si Si O Si O O O Si Si O O O O O O O O Si O O O Si O Si O O O O O O Si O Si O Si O Si O Si O Si O O O O O O O Hf O O O O O O Hf Hf Hf O Hf O Hf O O Hf O O O O O O O O O O Hf O O Hf O O O O Hf O Hf Hf O O O O Hf O Hf O O Hf O O O Hf Hf O O Hf Hf Hf Hf O Hf Hf O O Hf Mg O O O Mg Mg Ge O O Mg Mg O O Mg O Ge O O", "tags": "101000111111111001111000110001010101111100111011101011100000001001110000112112112122122211111222121211211222112211112222212112211111212222212221111111111111111111", "positions_angstrom": [[5.869, 7.77, 11.285], [4.009, 0.845, 5.672], [8.524, 1.823, 13.699], [4.506, 9.771, 5.787], [3.148, 3.468, 6.139], [2.521, 4.906, 6.736], [3.025, 4.927, 9.626], [8.834, 3.021, 9.136], [2.593, 9.938, 12.863], [7.293, 2.996, 9.504], [8.812, 4.324, 13.038], [7.39, 10.041, 11.752], [1.628, 5.607, 9.934], [9.009, 8.282, 12.732], [6.43, 3.726, 10.626], [4.399, 2.02, 8.032], [7.486, 9.611, 5.978], [3.883, 2.239, 9.634], [0.106, 5.514, 11.858], [3.499, 1.0, 10.634], [3.776, 1.841, 13.22], [7.993, 0.663, 5.837], [10.472, 0.589, 6.222], [8.596, 8.468, 5.564], [6.002, 9.412, 11.242], [7.162, 9.111, 14.458], [9.773, 7.464, 6.12], [3.448, 8.718, 5.076], [9.188, 4.302, 8.249], [3.688, 0.592, 12.257], [3.411, 1.947, 6.735], [8.279, 7.957, 14.173], [0.634, 7.739, 5.23], [10.027, 4.004, 11.971], [2.069, 1.305, 7.393], [10.072, 3.986, 15.576], [2.124, 7.172, 12.116], [8.895, 9.507, 11.656], [1.078, 6.583, 11.064], [6.816, 3.106, 12.055], [2.666, 6.396, 6.028], [0.243, 10.16, 8.617], [8.99, 9.058, 10.085], [2.669, 3.334, 9.742], [7.589, 6.501, 14.239], [9.349, 5.873, 6.047], [5.782, 9.853, 9.699], [10.046, 1.37, 13.285], [0.57, 7.842, 10.19], [8.902, 1.745, 8.115], [4.974, 3.176, 10.353], [9.834, 4.478, 6.761], [4.141, 5.845, 10.395], [7.66, 3.201, 13.426], [9.635, 3.261, 10.565], [1.863, 9.152, 6.916], [10.144, 7.732, 7.697], [6.03, 9.548, 5.206], [9.42, 3.087, 5.956], [0.948, 4.583, 6.91], [9.185, 1.55, 6.515], [3.348, 5.159, 8.093], [5.568, 6.602, 10.174], [7.209, 9.273, 7.541], [2.166, 7.961, 5.802], [6.598, 5.348, 10.436], [10.23, 8.669, 9.077], [0.502, 1.009, 14.576], [1.078, 0.036, 7.277], [4.611, 9.432, 7.385], [5.838, 8.989, 8.339], [5.655, 7.423, 8.728], [5.498, 2.692, 17.434], [6.656, 3.673, 14.566], [1.598, 4.383, 22.872], [4.352, 4.726, 15.478], [0.725, 2.538, 17.219], [4.037, 0.874, 22.922], [1.306, 2.901, 15.273], [5.846, 7.837, 19.262], [1.633, 2.636, 20.915], [4.958, 10.068, 12.246], [1.597, 0.883, 22.868], [6.85, 7.877, 22.873], [8.18, 4.306, 19.039], [5.474, 4.377, 21.399], [0.226, 4.379, 21.396], [8.143, 6.126, 22.496], [5.628, 0.893, 15.466], [7.094, 2.491, 18.811], [4.038, 7.189, 14.093], [2.012, 6.313, 18.788], [3.585, 6.424, 17.298], [4.04, 4.376, 22.923], [5.474, 0.875, 21.4], [9.287, 0.879, 22.924], [3.024, 1.023, 18.834], [1.635, 9.627, 20.914], [0.466, 7.806, 19.179], [9.29, 4.378, 22.922], [5.71, 4.542, 19.296], [2.963, 4.312, 18.595], [9.606, 2.63, 21.106], [0.359, 9.649, 17.22], [8.124, 10.136, 16.886], [8.141, 9.626, 22.498], [9.611, 9.631, 21.109], [4.358, 2.626, 21.109], [7.079, 9.634, 18.818], [0.476, 4.371, 19.2], [6.884, 6.128, 20.913], [9.609, 6.128, 21.103], [1.059, 6.465, 16.982], [4.693, 4.552, 17.52], [2.952, 8.072, 19.109], [9.666, 4.044, 17.605], [8.14, 2.628, 22.499], [4.359, 9.625, 21.106], [6.886, 9.622, 20.915], [6.849, 4.38, 22.869], [1.599, 7.876, 22.866], [4.38, 0.86, 17.274], [1.635, 6.124, 20.91], [9.912, 7.756, 17.323], [8.907, 5.899, 17.154], [4.36, 6.125, 21.106], [0.223, 0.881, 21.399], [8.175, 0.767, 19.239], [5.646, 0.751, 19.103], [3.126, 2.142, 16.099], [1.808, 9.735, 18.747], [1.833, 2.629, 18.884], [9.291, 7.876, 22.919], [0.509, 0.893, 19.29], [0.226, 7.877, 21.394], [5.478, 7.875, 21.399], [2.89, 6.125, 22.495], [2.889, 2.627, 22.497], [4.039, 7.875, 22.923], [7.251, 6.117, 18.749], [2.891, 9.624, 22.497], [6.883, 2.626, 20.916], [6.846, 0.876, 22.869], [2.747, 6.224, 15.432], [9.583, 0.786, 17.792], [8.319, 7.961, 18.584], [9.46, 7.79, 15.29], [1.8, 8.101, 14.78], [4.453, 8.1, 17.862], [4.758, 2.666, 14.733], [6.76, 10.126, 15.798], [5.685, 9.475, 17.138], [0.329, 2.779, 12.788], [6.067, 5.578, 15.0], [1.495, 9.89, 15.571], [1.892, 4.67, 14.642], [8.516, 2.445, 17.374], [9.189, 5.597, 15.02], [3.022, 9.79, 16.984], [2.81, 8.232, 13.327], [6.206, 5.878, 17.06], [9.918, 0.194, 12.166]]}, "structure_after_r2SCAN": {"cell_angstrom": [10.5, 10.5, 28.0], "elements": "O O O Si O Si Si Si O O O O O O Si O Si Si O O O O O O Si O Si O O Si Si Si O Si O O O Si Si O O O O O O O O Si O O O Si O Si O O O O O O Si O Si O Si O Si O Si O Si O O O O O O O Hf O O O O O O Hf Hf Hf O Hf O Hf O O Hf O O O O O O O O O O Hf O O Hf O O O O Hf O Hf Hf O O O O Hf O Hf O O Hf O O O Hf Hf O O Hf Hf Hf Hf O Hf Hf O O Hf Mg O O O Mg Mg Ge O O Mg Mg O O Mg O Ge O O", "tags": "101000111111111001111000110001010101111100111011101011100000001001110000112112112122122211111222121211211222112211112222212112211111212222212221111111111111111111", "positions_angstrom": [[5.741, 7.842, 11.279], [4.009, 0.845, 5.672], [8.34, 1.833, 13.567], [4.506, 9.771, 5.787], [3.148, 3.468, 6.139], [2.521, 4.906, 6.736], [2.949, 4.965, 9.612], [8.724, 3.031, 9.083], [2.407, 9.95, 12.631], [7.151, 3.112, 9.297], [8.615, 4.349, 12.883], [7.257, 10.156, 11.632], [1.539, 5.676, 9.808], [8.796, 8.294, 12.486], [6.325, 3.758, 10.504], [4.399, 2.02, 8.032], [7.486, 9.611, 5.978], [3.779, 2.286, 9.577], [-0.018, 5.497, 11.734], [3.374, 1.01, 10.496], [3.472, 1.912, 13.044], [7.993, 0.663, 5.837], [10.472, 0.589, 6.222], [8.596, 8.468, 5.564], [5.861, 9.487, 11.21], [6.875, 9.125, 14.149], [9.773, 7.464, 6.12], [3.448, 8.718, 5.076], [9.188, 4.302, 8.249], [3.496, 0.634, 12.12], [3.411, 1.947, 6.735], [8.004, 7.981, 13.893], [0.634, 7.739, 5.23], [9.868, 4.015, 11.887], [2.069, 1.305, 7.393], [9.814, 4.052, 15.29], [2.057, 7.117, 12.001], [8.73, 9.563, 11.478], [0.958, 6.582, 10.979], [6.745, 3.004, 11.85], [2.666, 6.396, 6.028], [0.243, 10.16, 8.617], [8.829, 9.122, 9.909], [2.55, 3.371, 9.694], [7.312, 6.532, 13.929], [9.349, 5.873, 6.047], [5.679, 9.887, 9.656], [9.844, 1.365, 13.133], [0.4, 7.881, 10.214], [8.902, 1.745, 8.115], [4.839, 3.267, 10.286], [9.834, 4.478, 6.761], [4.04, 5.911, 10.39], [7.475, 3.204, 13.269], [9.462, 3.206, 10.533], [1.863, 9.152, 6.916], [10.144, 7.732, 7.697], [6.03, 9.548, 5.206], [9.42, 3.087, 5.956], [0.948, 4.583, 6.91], [9.185, 1.55, 6.515], [3.348, 5.159, 8.093], [5.482, 6.646, 10.184], [7.209, 9.273, 7.541], [2.166, 7.961, 5.802], [6.5, 5.387, 10.451], [10.148, 8.698, 9.043], [0.279, 0.973, 14.403], [1.078, 0.036, 7.277], [4.611, 9.432, 7.385], [5.838, 8.989, 8.339], [5.655, 7.423, 8.728], [5.221, 2.736, 17.064], [6.417, 3.739, 14.321], [1.261, 4.423, 22.522], [4.063, 4.759, 15.152], [0.401, 2.56, 16.908], [3.7, 0.914, 22.572], [1.046, 2.944, 14.986], [5.517, 7.884, 18.916], [1.296, 2.676, 20.565], [4.815, 10.174, 12.187], [1.26, 0.923, 22.518], [6.513, 7.917, 22.523], [7.86, 4.342, 18.711], [5.138, 4.417, 21.049], [-0.111, 4.419, 21.047], [7.806, 6.166, 22.147], [5.315, 0.925, 15.122], [6.79, 2.533, 18.464], [3.89, 7.29, 13.976], [1.701, 6.339, 18.468], [3.276, 6.436, 16.999], [3.703, 4.416, 22.573], [5.137, 0.915, 21.05], [8.95, 0.919, 22.574], [2.716, 1.054, 18.52], [1.298, 9.667, 20.564], [0.14, 7.809, 18.854], [8.953, 4.418, 22.572], [5.39, 4.586, 18.948], [2.653, 4.345, 18.272], [9.269, 2.67, 20.757], [0.043, 9.66, 16.915], [7.813, 10.185, 16.544], [7.804, 9.666, 22.148], [9.274, 9.671, 20.759], [4.021, 2.666, 20.759], [6.767, 9.67, 18.477], [0.165, 4.41, 18.866], [6.548, 6.168, 20.563], [9.272, 6.168, 20.753], [0.756, 6.483, 16.653], [4.383, 4.582, 17.196], [2.626, 8.115, 18.76], [9.353, 4.076, 17.293], [7.803, 2.668, 22.149], [4.022, 9.665, 20.756], [6.549, 9.662, 20.566], [6.512, 4.42, 22.519], [1.262, 7.916, 22.516], [4.081, 0.904, 16.968], [1.298, 6.164, 20.56], [9.604, 7.778, 17.036], [8.586, 5.939, 16.847], [4.023, 6.165, 20.756], [-0.114, 0.921, 21.049], [7.86, 0.807, 18.896], [5.328, 0.796, 18.744], [2.84, 2.253, 15.868], [1.497, 9.785, 18.424], [1.53, 2.664, 18.546], [8.954, 7.916, 22.569], [0.189, 0.931, 18.945], [-0.111, 7.917, 21.044], [5.141, 7.915, 21.049], [2.553, 6.165, 22.145], [2.552, 2.667, 22.148], [3.702, 7.915, 22.573], [6.93, 6.162, 18.411], [2.554, 9.664, 22.147], [6.546, 2.666, 20.566], [6.509, 0.916, 22.519], [2.439, 6.248, 15.155], [9.273, 0.833, 17.437], [8.0, 8.008, 18.263], [9.181, 7.827, 15.003], [1.55, 8.116, 14.508], [4.133, 8.137, 17.51], [4.513, 2.756, 14.511], [6.445, 10.164, 15.468], [5.375, 9.508, 16.794], [0.158, 2.791, 12.717], [5.734, 5.698, 14.68], [1.194, 9.878, 15.303], [1.612, 4.706, 14.336], [8.2, 2.489, 17.025], [8.903, 5.645, 14.743], [2.718, 9.847, 16.655], [2.671, 8.28, 13.152], [5.88, 5.943, 16.73], [9.77, 0.231, 11.977]]}, "run_times": ["melt and quench of 2 cells with the learned potential PET-MAD, 64 runs (162 atoms): 1,965 to 5,062 s each on 4 vCPUs (AMD EPYC, Intel Xeon).", "r²SCAN relaxation, 128 runs (162 atoms): 95 to 1,274 s each on 16 vCPUs (AMD EPYC, Intel Xeon).", "HSE06 single point, 3 runs (162 atoms): 422 to 584 s each on 16 vCPUs (AMD EPYC)."]}